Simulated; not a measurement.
{"formula": "Sr3Te2S", "space_group": "P-3m1", "property": "surface energy and band edges", "of": {"face": "(1 0 -1 1)", "termination": "half a plane of S, with Sr at 0.70 Å beneath it as cut"}, "method": {"name": "r²SCAN+rVV10 on a slab, with HSE06 for the band edges that are marked so", "program": "dft", "known_error": "In our tests on ten faces, ionisation energies were on average 0.4 eV off in HSE06 and 0.8 in r²SCAN, and up to 1.1 and 1.7 too low (MgO), and seven faces' affinities 0.3 and 0.4 eV off on average, and up to 0.9 and 1.2; the surface energy is untested."}, "notes": ["The cut leaves half of one plane on each side, and a face that ends in a whole plane can have very different values.", "The cut breaks 7.4 Sr–Te (3.29 Å) and 5.5 Sr–S (3.10 Å) bonds per nm², for the two new faces together.", "The slab is bare and stoichiometric. A learned potential (PET-OMat) chose its cut and starting positions, from which r²SCAN+rVV10 relaxed it, with its middle held. A reconstruction may have been missed.", "The remaining notes are on the crystal's structure and ground state.", "The gap in r²SCAN+rVV10 is typically 20 to 30% too narrow, by our tests.", "With spin–orbit coupling a gap in r²SCAN+rVV10 is usually too narrow, so it needn't be nearer the real one than the gap without."], "structure": {"cell": {"a": 4.55, "c": 11.216}, "sites": [["Sr", "1a", 0, 0, 0], ["Sr", "2d", "1/3", "2/3", 0.3537], ["Te", "2d", "1/3", "2/3", 0.8233], ["S", "1b", 0, 0, 0.5]], "relaxed_in": "r²SCAN+rVV10", "starting_structure": "a calculated one from the Open Quantum Materials Database", "slab": {"atoms": 72, "thickness_A": 22.3, "surface_cell": {"a": 9.1, "b": 12.1, "gamma": 79.2}}}, "values": {"surface_energy_J_per_m2": 0.69, "ionisation_energy_eV": 4.81, "electron_affinity_eV": 2.81, "ionisation_energy_hse06_eV": 5.02, "electron_affinity_hse06_eV": 2.62, "gap_at_face_eV": 2.0, "tensile_surface_stress_averaged_over_directions_N_per_m": -0.2, "outer_atoms_move_out_from_slab_middle_A": {"S": -0.36}}, "ground_state": {"method": "r²SCAN+rVV10", "program": "dft", "energy_above_hull_meV_per_atom": 37, "magnetic_order": "none"}, "notes_on_the_results": {"notes": ["The values leave out spin–orbit coupling, which takes the crystal's gap from 2.00 to 1.74 eV, and can move both band edges.", "Another cut of this face gives 0.67 J/m²."]}, "run_times": {"this_property": ["The learned potential PET-OMat, first guess at the structure, which DFT may not use (6 atoms): 7 s on 4 vCPUs (Intel Xeon).", "The learned potential PET-OMat, screening and relaxations of candidate slabs, 3 runs (at most 128 atoms): from 31 s (1 face) to 2.0 min (14 faces) on 16 vCPUs, summing to 3.4 min.", "r²SCAN+rVV10 relaxation in a fixed cell, 8 runs (cell with vacuum): from 15 s (30 atoms, 8 k-points, 4 steps) to 1.8 min (72 atoms, 4 k-points, 5 steps) on 16 vCPUs, summing to 6.1 min.", "r²SCAN+rVV10 single point, 10 runs (cell with vacuum): from 9 s (48 atoms, 2 k-points) to 89 s (72 atoms, 6 k-points) on 16 vCPUs, summing to 4.9 min.", "r²SCAN+rVV10 single point, 5 runs: from 10 s (6 atoms, 80 k-points) to 33 s (24 atoms, 6 k-points, cell with vacuum) on 4 vCPUs (Intel Xeon), summing to 96 s.", "r²SCAN+rVV10 single point with band energies, 4 runs (cell with vacuum): from 35 s (36 atoms, 10 k-points, bands at 18 k-points) to 2.1 min (72 atoms, 6 k-points, bands at 14 k-points) on 16 vCPUs, summing to 4.7 min.", "r²SCAN+rVV10 single point with band energies (6 atoms, 50 k-points, bands at 1 k-point): 5 s on 4 vCPUs (Intel Xeon).", "HSE06 single point with band energies (6 atoms, 50 k-points, bands at 1 k-point): 15 s on 16 vCPUs (AMD EPYC).", "HSE06 single point, 4 runs (cell with vacuum): from 21 s (30 atoms, 3 k-points) to 82 s (48 atoms, 2 k-points) on 16 vCPUs, summing to 3.0 min.", "Together these used 6.1 vCPU-hours.", "These runs were for 4 cuts of its faces together."]}}